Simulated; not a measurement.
{"formula": "Hf2Ni4ZnIn", "space_group": "P-3m1", "property": "Bader charges", "method": {"name": "r²SCAN, with Bader's analysis of the density", "program": "our DFT code", "known_error": "In our tests on over 100 crystals, our DFT code's and VASP's mean charges of an element differed by 0.01 e in the median, and by about 0.3 e at most, in perchlorates, where our DFT code's match a calculation with all the electrons."}, "notes": ["A Bader charge is not an oxidation state: in a salt it's usually smaller, and in an alloy it also counts how the atoms share the space.", "Our own script averages the atoms' charges, and gives any maximum of the density on a bond between two like atoms of a non-metal or metalloid to those atoms.", "Electrons between the atoms, as in an electride, count as an atom's unless the density has a maximum there.", "The values leave out spin–orbit coupling."], "structure": {"cell": {"a": 4.162, "c": 7.939}, "sites": [["Hf", "2d", "1/3", "2/3", 0.2421], ["Ni", "2d", "1/3", "2/3", 0.597], ["Ni", "2d", "1/3", "2/3", 0.9154], ["Zn", "1a", 0, 0, 0], ["In", "1b", 0, 0, 0.5]], "relaxed_in": "r²SCAN", "starting_structure": "a calculated one from the Open Quantum Materials Database"}, "values": {"mean_charges_e": {"Hf": 1.65, "Ni": -0.85, "Zn": 0.01, "In": 0.08}, "mean_basin_volumes_Å3": {"Hf": 13.9, "Ni": 15.0, "Zn": 13.9, "In": 17.5}}, "ground_state": {"method": "r²SCAN", "program": "our DFT code", "energy_above_hull_meV_per_atom": 44, "magnetic_order": "none"}, "run_times": {"this_property": ["Our DFT code, r²SCAN single point with Bader charges (8 atoms, 972 k-points): 39 s on 4 vCPUs (AMD EPYC)."]}}